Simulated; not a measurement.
{"what": "Modifying a surface, as before an etch: added F, on bare Ru(10-10)", "coverage": "24 F atoms in the cell, which is 26.2 per nm², or 3 for each (1×1) cell of the unreconstructed face", "series": "The coverage changes, through 1, 2, 4, 6, 8, 12, 16 and 24 in the cell.", "method": "Plane-wave PAW DFT in our DFT code, with a smooth cutoff centred on 570 eV, a shifted 3×4 mesh, a dipole correction, and Gaussian smearing of 0.2 eV, extrapolated to zero. Slabs and gases were relaxed in r²SCAN+rVV10. RPBE and rev-vdW-DF2 are single points on the r²SCAN+rVV10 structures and lattice, and of those only rev-vdW-DF2 has dispersion. The cell keeps the untreated lattice, so a modified layer can be strained. Energies have no zero-point, thermal or spin–orbit terms, and none is a barrier. Each slab's energy had a search for lower electronic states, spin-polarised ones included. Each gas is the lowest of a few shapes, in each functional's own lowest spin, which needn't be the measured ground state.", "starting_surface": "Ru₆₄, over 91.7 Å². The slab was cut from the bulk crystal, with 8 atomic layers. The lowest 2 are held at the bulk's places.", "search": "Basin hopping with short anneals, on the learned potentials PET-MAD-XS and PET-MAD-S (1.6), which have no spin, tried 20,406 structures, with the added atoms on the surface, in its bonds and beneath it. From the lowest, 400 more were tried on another learned potential. The lowest structures with other added elements were also tried here, first on a learned potential. The surface's own atoms could move, but none was added or lost. A structure didn't count if a molecule had come off, if two like added atoms had bonded, if one lay among the held atoms, or if it stood over 6 Å above the starting top. DFT calculated 20 of them and relaxed 5, with PET-MAD-S choosing the optimiser's steps. The lowest in this cell needn't be the real surface's form, nor one that it can reach.", "known_errors": "This kind's check against measurements passed for structures, and missed for energies and levels. In r²SCAN+rVV10, 25 bond lengths of adatoms on metals, Si and Ge were off by a mean 1.3% (0.03 Å), and the commonest site was right in all 30 layers, though for I on Ni(100) the lowest structure was a rebuilt one, and not the measured overlayer. It overbound H, O, Cl and I on metals by a mean 12% of the bond to the free atom (0.41 eV in 14 cases, against a mark of 8%), and by 28% in the four with a halogen. On those 14, rev-vdW-DF2 erred by 12% and RPBE by 5%. They take the lowest calculated coverage, which can be below the measured one. In r²SCAN+rVV10, eight changes of a work function, ionisation energy or electron affinity were off by a mean 38% (0.51 eV, against a mark of 25%), and 11 of 12 measured signs were right. The largest error was 87% (2.6 eV), for O on diamond, where the search found a rebuilt layer that the real surface needn't have. Against nine measured enthalpies of reactions among main-group gases, the bare electronic energies were off by a mean 2% (0.16 eV) in r²SCAN+rVV10, 8% in RPBE, 5% in rev-vdW-DF2 and 2% in HSE06. Against four of tungsten's fluorides, which also lack spin–orbit coupling, r²SCAN+rVV10 overbound by a mean 7% (0.9 eV). Removal energies haven't been checked against measurements, and aren't etch rates. They can jump by several eV between coverages, with how well the hole heals. Of about 1,600 whose remaining atoms another calculation also reached, a fifth were over 10% lower with the rest in its lowest known form. RPBE's removal energies can be far below the others'. In one test each on Si, TiN and HfO₂, relaxing the slabs in RPBE at its own volume raised them by 1, 5 and 19% (up to 0.65 eV), which closed under a fifth of that difference. A second search, twice as hard and from another seed, ended over 0.05 eV a cell above or below the first in 3 of 78 plain overlayers, and in 33 of 76 rebuilt layers. Those 33 differed by a median 3% of the mean reaction energy (0.04 eV), and four by over 10%. On the same structures and one k-point, VASP differed from our DFT code by a mean 0.7% in both 173 reaction energies (0.01 eV) and 100 removal energies (0.03 eV). Lower structures can still have been missed. A rebuilt layer's shift of levels depends on the structure that its search ended in, which all the methods share. In 76 such layers a second search moved it by a mean 22% (0.24 eV) in r²SCAN+rVV10, and by up to 2 eV, with a change of sign. It moved 78 plain overlayers' shifts by a mean 4%, and seven of those by 0.05 to 0.5 eV.", "doubts": ["Some of these results are doubtful; see the notes after them."], "lowest_structure_in_r²SCAN+rVV10": "Back bonds broken in the cell: 25. Added atoms that lie beneath a neighbour: 8. Atoms other than H, N, O, S and halogens that lie over 1.2 Å from the starting places that they best match: 4 Ru (up to 5.6 Å; 4 lifted by over 1.5 Å, and at most 4.0).", "reaction_energies_eV (negative is downhill)": [{"reaction": "1/2 F₂(g) → F(surface)", "mean_from_the_starting_surface": {"r²SCAN+rVV10": -2.7, "RPBE": -2.13, "rev-vdW-DF2": -2.42}, "methods_on_its_sign": "they agree", "mean_from_16_to_24_in_the_cell": {"r²SCAN+rVV10": -2.09, "RPBE": -1.55, "rev-vdW-DF2": -1.76}}, {"reaction": "F(g) → F(surface)", "mean_from_the_starting_surface": {"r²SCAN+rVV10": -3.56, "RPBE": -3.11, "rev-vdW-DF2": -3.6}, "methods_on_its_sign": "they agree"}, {"reaction": "HF(g) → F(surface) + 1/2 H₂(g)", "mean_from_the_starting_surface": {"r²SCAN+rVV10": 0.11, "RPBE": 0.57, "rev-vdW-DF2": 0.29}, "methods_on_its_sign": "they agree"}], "taking_off_an_atom": {"about": "The energy to take one atom of the surface into the gas, alone or with ligands from within 5 Å. PET-MAD-S ranked up to 12 unlike atoms that have enough within that reach, mostly with only their own and the nearest others, and DFT relaxed what the easiest of those left behind. That had no further search, so each value is an upper bound on its reaction's energy in this cell. A lone atom was taken from a modified site. Bonds and moves are net changes, since a like atom can drop into the hole. Only these products were tried.", "from_this_surface": [{"leaves_as": "RuF₂(g)", "its_unpaired_electrons_in_r²SCAN+rVV10": 4, "energy_eV": {"r²SCAN+rVV10": 3.31, "RPBE": 2.1, "rev-vdW-DF2": 3.37}, "methods_on_the_sign": "they agree", "bonds_cut": {"Ru–F": 4, "Ru–Ru": 1}, "net_bonds_gained_by_the_rest": {"Ru–F": 2}, "its_ligands": "It had 2 of its 2 ligands already.", "atoms_tried": 4, "largest_move_of_the_rest_Å": 2.91, "doubts": ["Some of these results are doubtful; see the notes after them."], "notes_on_the_results": {"doubts": ["In r²SCAN+rVV10 the program warned of: unconfirmed state."]}}, {"leaves_as": "RuF₄(g)", "its_unpaired_electrons_in_r²SCAN+rVV10": 4, "energy_eV": {"r²SCAN+rVV10": 2.7, "RPBE": 0.35, "rev-vdW-DF2": 1.95}, "methods_on_the_sign": "they agree", "bonds_cut": {"Ru–F": 6}, "net_bonds_gained_by_the_rest": {"Ru–Ru": 2, "Ru–F": -1}, "its_ligands": "It had 4 of its 4 ligands, but by the net change it left 1 of those behind, and took 1 from other atoms.", "atoms_tried": 4, "largest_move_of_the_rest_Å": 1.56, "doubts": ["Some of these results are doubtful; see the notes after them."], "notes_on_the_results": {"doubts": ["In RPBE the program warned of: unconfirmed state."]}}, {"leaves_as": "RuF₅(g)", "its_unpaired_electrons_in_r²SCAN+rVV10": 3, "energy_eV": {"r²SCAN+rVV10": 2.93, "RPBE": 0.54, "rev-vdW-DF2": 2.08}, "methods_on_the_sign": "they agree", "bonds_cut": {"Ru–F": 7}, "net_bonds_gained_by_the_rest": {"Ru–Ru": 2}, "its_ligands": "It had 5 of its 5 ligands, but by the net change it left 2 of those behind, and took 2 from other atoms.", "atoms_tried": 4, "largest_move_of_the_rest_Å": 2.23, "doubts": ["Some of these results are doubtful; see the notes after them."], "notes_on_the_results": {"doubts": ["In r²SCAN+rVV10 the program warned of: unconfirmed state.", "In RPBE the program warned of: unconfirmed state.", "In rev-vdW-DF2 the program warned of: unconfirmed state."]}}], "from_the_starting_surface": [{"leaves_as": "Ru(g)", "its_unpaired_electrons_in_r²SCAN+rVV10": 4, "energy_eV": {"r²SCAN+rVV10": 7.91, "RPBE": 6.92, "rev-vdW-DF2": 8.22}, "methods_on_the_sign": "they agree", "bonds_cut": {"Ru–Ru": 8}, "atoms_tried": 3, "largest_move_of_the_rest_Å": 0.07, "doubts": ["Some of these results are doubtful; see the notes after them."], "notes_on_the_results": {"doubts": ["It's magnetic in r²SCAN+rVV10 (13.0 μB over all atoms) but hardly or not at all in RPBE, so that may be r²SCAN's known excess of magnetism.", "In r²SCAN+rVV10 the program warned of: unconfirmed state.", "In RPBE the program warned of: unconfirmed state.", "In rev-vdW-DF2 the program warned of: unconfirmed state."]}}]}, "the_modified_layer": {"about": "All in r²SCAN+rVV10, as means over each group. For the surface's own atoms, two numbers are the values before and after the modification. Bonds are judged by distance. A back bond joins two of the starting surface's atoms, other than H and terminal groups, and counts as broken once it's 25% longer or another atom has gone into it. ICOHP (more negative for a stronger covalent bond, and not a bond energy) and the bond order ICOBI come from our DFT code's own, still provisional projection, and compare only between bonds of the same elements. Bader's charges are left out where their basins are in doubt. Löwdin's depend on the projection, and show only trends.", "added_atoms": [{"atoms": "8 F, bonded to 3 Ru", "height_over_those_Å": 1.25, "Bader_charge_e": -0.63, "Löwdin_charge_e": -0.5, "F–Ru": {"length_Å": 2.192, "range_Å": [2.11, 2.36], "ICOHP_eV": -1.56, "ICOBI": 0.17}}, {"atoms": "8 F, bonded to 2 Ru, with at least one of those over 0.6 Å above it", "height_over_those_Å": 0.0, "Bader_charge_e": -0.63, "Löwdin_charge_e": -0.48, "F–Ru": {"length_Å": 2.035, "range_Å": [1.94, 2.19], "ICOHP_eV": -2.68, "ICOBI": 0.31}}, {"atoms": "5 F, bonded to 1 Ru", "height_over_those_Å": 0.86, "Bader_charge_e": -0.51, "Löwdin_charge_e": -0.39, "F–Ru": {"length_Å": 1.83, "ICOHP_eV": -5.15, "ICOBI": 0.76}}, {"atoms": "3 F, bonded to 2 Ru", "height_over_those_Å": 1.0, "Bader_charge_e": -0.6, "Löwdin_charge_e": -0.45, "F–Ru": {"length_Å": 2.007, "ICOHP_eV": -2.93, "ICOBI": 0.37}}], "lowest_and_highest_added_atom_over_the_starting_top_Å": [-0.21, 5.77], "mean_distance_to_the_nearest_like_added_atom_Å": {"F": 2.58}, "the_surface's_atoms": [{"atoms": "6 Ru, bonded to 1 F of the added atoms", "rise_Å": -0.06, "Bader_charge_e": [0.03, 0.25], "change_of_Löwdin_charge_e": 0.17, "size_of_the_Hirshfeld_moment_μB": [0, 0.08], "back_bonds_an_atom": {"before": 11.3, "kept": 9.3, "broken": 2.0}, "kept_back_bonds": {"to": "Ru", "length_Å": [2.66, 2.642], "ICOHP_eV": [-1.46, -1.53], "ICOBI": [0.29, 0.332]}}, {"atoms": "6 Ru, bonded to 2 F of the added atoms", "rise_Å": 0.06, "Bader_charge_e": [-0.04, 0.47], "change_of_Löwdin_charge_e": 0.39, "size_of_the_Hirshfeld_moment_μB": [0.5, 0.25], "back_bonds_an_atom": {"before": 8.7, "kept": 8.0, "broken": 0.7}, "kept_back_bonds": {"to": "Ru", "length_Å": [2.635, 2.646], "ICOHP_eV": [-1.6, -1.56], "ICOBI": [0.364, 0.376]}}, {"atoms": "4 Ru, bonded to 3 F of the added atoms", "rise_Å": -0.11, "Bader_charge_e": [-0.03, 0.54], "change_of_Löwdin_charge_e": 0.47, "size_of_the_Hirshfeld_moment_μB": [0, 0.49], "back_bonds_an_atom": {"before": 10.0, "kept": 8.0, "broken": 2.0}, "kept_back_bonds": {"to": "Ru", "length_Å": [2.65, 2.637], "ICOHP_eV": [-1.52, -1.48], "ICOBI": [0.321, 0.355]}}, {"atoms": "1 lifted Ru, bonded to 4 F of the added atoms", "rise_Å": 4.0, "Bader_charge_e": [-0.04, 1.7], "change_of_Löwdin_charge_e": 1.34, "size_of_the_Hirshfeld_moment_μB": [0.75, 1.74], "back_bonds_an_atom": {"before": 8.0, "kept": 1.0, "broken": 7.0}, "kept_back_bonds": {"to": "Ru", "length_Å": [2.697, 2.316], "ICOHP_eV": [-1.46, -3.58], "ICOBI": [0.338, 1.405]}}, {"atoms": "1 lifted Ru, bonded to 5 F of the added atoms", "rise_Å": 3.08, "Bader_charge_e": [-0.04, 1.72], "change_of_Löwdin_charge_e": 1.31, "size_of_the_Hirshfeld_moment_μB": [0.75, 1.41], "back_bonds_an_atom": {"before": 8.0, "kept": 2.0, "broken": 6.0}, "kept_back_bonds": {"to": "Ru", "length_Å": [2.697, 2.708], "ICOHP_eV": [-1.46, -1.83], "ICOBI": [0.338, 0.712]}}, {"atoms": "2 lifted Ru, bonded to 6 F of the added atoms", "rise_Å": 3.07, "Bader_charge_e": [-0.04, 2.04], "change_of_Löwdin_charge_e": 1.52, "size_of_the_Hirshfeld_moment_μB": [0.75, 1.23], "back_bonds_an_atom": {"before": 8.0, "kept": 1.5, "broken": 6.5}, "kept_back_bonds": {"to": "Ru", "length_Å": [2.697, 3.069], "ICOHP_eV": [-1.46, -0.07], "ICOBI": [0.338, 0.028]}}], "broken_back_bonds_in_the_cell": 25, "the_cell's_net_and_summed_absolute_moments_μB": {"before": [-0.0, 13.8], "after": [0.09, 17.4]}}, "levels_eV": {"work_function_before_and_after": {"r²SCAN+rVV10": [4.86, 7.17], "RPBE": [4.57, 6.86], "rev-vdW-DF2": [5.01, 7.21]}, "its_change": {"r²SCAN+rVV10": 2.31, "RPBE": 2.29, "rev-vdW-DF2": 2.2}}, "other_structures": {"others_that_r²SCAN+rVV10_relaxed_to_within_0.01_to_0.2_eV_a_cell": 0, "some_with_other_sites_or_bonds (which needn't be the next lowest)": [{"r²SCAN+rVV10_energy_above_this_one_eV_a_cell": 0.68, "added_atoms": "8 F bonded to 1 Ru; 8 F bonded to 2 Ru; 4 F bonded to 2 Ru, with at least one of those over 0.6 Å above it; 2 F bonded to 3 Ru; 2 F bonded to 3 Ru, with at least one of those over 0.6 Å above it. Broken bonds of the surface's own: 26."}]}, "structure": {"about": "Relaxed in r²SCAN+rVV10, in Cartesian Å, and without its 32 deepest atoms.", "cell": [[10.788, 0.0, 0.0], [0.0, 8.504, 0.0], [0.0, 0.0, 27.0]], "added": ["F 9.83 8.22 15.41", "F 7.05 0.47 13.93", "F 3.93 0.62 13.90", "F 0.99 0.55 13.77", "F 5.59 2.75 13.71", "F 9.10 2.36 13.63", "F 9.02 6.43 13.61", "F 2.31 2.81 13.33", "F 0.04 7.49 11.80", "F 2.72 7.90 11.77", "F 5.42 8.02 11.75", "F 7.98 7.79 11.66", "F 6.96 1.74 11.60", "F 4.06 1.77 11.57", "F 9.64 1.26 11.14", "F 1.26 1.43 11.13", "F 5.39 5.58 10.61", "F 2.70 5.53 10.60", "F 8.08 5.46 10.55", "F 10.78 5.26 10.53", "F 6.71 3.06 9.47", "F 4.04 3.08 9.47", "F 9.40 3.09 9.45", "F 1.37 3.14 9.43"], "others": ["Ru 10.15 7.88 13.64", "Ru 5.52 1.17 12.80", "Ru 8.61 0.84 12.72", "Ru 2.48 1.15 12.61", "Ru 5.39 7.51 9.71", "Ru 2.72 7.47 9.70", "Ru 0.00 7.45 9.70", "Ru 8.06 7.44 9.66", "Ru 1.37 1.02 9.03", "Ru 9.43 1.00 9.02", "Ru 6.74 1.01 8.96", "Ru 4.06 1.01 8.95", "Ru 1.35 5.31 8.87", "Ru 9.44 5.29 8.87", "Ru 4.06 5.34 8.84", "Ru 6.72 5.33 8.83", "Ru 1.35 7.45 7.46", "Ru 9.45 7.43 7.45", "Ru 4.04 7.44 7.43", "Ru 6.74 7.44 7.42", "Ru 6.74 3.19 7.34", "Ru 4.04 3.19 7.34", "Ru 9.44 3.20 7.32", "Ru 1.34 3.20 7.31", "Ru 10.79 1.04 6.69", "Ru 8.10 1.04 6.68", "Ru 2.69 1.04 6.68", "Ru 5.40 1.03 6.67", "Ru 2.70 5.35 6.64", "Ru 0.00 5.35 6.64", "Ru 8.09 5.34 6.64", "Ru 5.39 5.35 6.63"]}, "notes_on_the_results": {"doubts": ["In r²SCAN+rVV10 the program warned of: unconfirmed state.", "In RPBE the program warned of: unconfirmed state.", "In rev-vdW-DF2 the program warned of: unconfirmed state.", "Of the starting surface: It's magnetic in r²SCAN+rVV10 (13.8 μB over all atoms) but hardly or not at all in RPBE, so that may be r²SCAN's known excess of magnetism."]}, "run_times": ["r²SCAN+rVV10 relaxation of the starting surface in our DFT code, with other functionals' single points (64 atoms): 5,924 s on 16 vCPUs (AMD EPYC).", "r²SCAN+rVV10 relaxations of a gas in our DFT code, with other functionals' single points, 8 runs (1 to 6 atoms): 29 to 5,024 s each on 8 vCPUs (AMD EPYC, Intel Xeon).", "relaxations with the treatment undone, on the learned potential PET-MAD-S (1.6): 19 s on 32 vCPUs (AMD EPYC).", "r²SCAN+rVV10 relaxations of the surfaces that products leave behind, in our DFT code, with other functionals' single points, 3 runs (63 to 85 atoms): 2,002 to 31,213 s each on 32 vCPUs (AMD EPYC, AMD EPYC 9755, Intel Xeon).", "basin hopping on the learned potentials PET-MAD-XS and PET-MAD-S (1.6), 2 runs (88 atoms): 1,251 to 2,407 s each on 16 vCPUs (AMD EPYC).", "random changes to structures, with no calculation, 2 runs: 5 to 6 s each on 4 vCPUs (Intel Xeon).", "relaxations with a learned potential, and not DFT, 3 runs (88 atoms): 4 to 31 s each on one shared H100.", "r²SCAN+rVV10 relaxations of a coverage's candidates in our DFT code, with other functionals' single points (88 atoms): 13,418 s on 60 vCPUs (AMD EPYC)."]}